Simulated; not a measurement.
{"formula": "Ba2YbSbO6", "space_group": "Fm-3m", "property": "surface energy and band edges", "of": {"face": "(1 1 0)", "termination": "2 O, with Ba2YbSbO2 at 1.41 Å beneath it as cut"}, "method": {"name": "r²SCAN on a slab", "program": "dft", "known_error": "Magnets with a gap are untested, and on ten faces of other crystals ionisation energies were on average 0.8 eV too low in r²SCAN and 0.4 eV off in HSE06, and up to 1.7 and 1.1 too low."}, "notes": ["The slab was started in the crystal's magnetic order, and no other was tried at the face.", "Its f electrons can settle in other orbitals than the crystal's, which isn't checked directly. In our tests that moved a metal's surface energy by about 0.1 J/m², and made an oxide's far too high.", "The band edges are the crystal's own, and leave out the face's states in the gap.", "The moments are sizes, for each element's outermost atoms, however deep those lie. Each is within a sphere whose radius is about 0.4 of its atom's shortest bond, so a change in that bond at the face changes the value by that alone.", "The cut parts a slightly buckled plane of atoms, and a face that ends in the whole plane can have very different values.", "The cut breaks 24.1 Ba–O (2.96 to 2.97 Å) and 8.0 Yb–O (2.20 Å) bonds per nm², for the two new faces together.", "The slab's atoms weren't shaken in DFT, so any distortion that orders the orbitals at the face may have been missed. In our tests with a U on six faces whose ions have a choice of orbitals, shaking lowered two surface energies, by 12 and 23%.", "The slab is bare and stoichiometric. A learned potential (PET-OMat) chose its cut and starting positions, from which r²SCAN relaxed it, with its middle held. A reconstruction may have been missed.", "The remaining notes are on the crystal's structure and ground state.", "r²SCAN binds trivalent Yb too weakly, by about 0.6 eV for each Yb atom beyond its usual error, and divalent YbCl₂ by 0.4, in our tests against measurement. It also puts Yb's filled 4f levels too high, which narrows the gap of a compound of divalent Yb or closes it.", "Beside the open 4f shell of trivalent Ce, Eu or Yb, the gap in r²SCAN usually opens at the 4f levels, and was 4 to 8 times too narrow in our tests on five oxides.", "With spin–orbit coupling a gap in r²SCAN is usually too narrow, so it needn't be nearer the real one than the gap without.", "r²SCAN can choose the wrong magnetic order, or give one to a crystal that really has none."], "caution": "The crystal's structure or ground state is in some doubt; see the notes after the results.", "structure": {"cell": {"a": 8.38}, "sites": [["Ba", "8c", 0.25, 0.25, 0.25], ["Yb", "4a", 0, 0, 0], ["Sb", "4b", 0.5, 0.5, 0.5], ["O", "24e", 0.2622, 0, 0]], "relaxed_in": "r²SCAN", "starting_structure": "a measured one from the Crystallography Open Database", "slab": {"atoms": 60, "thickness_A": 17.8, "surface_cell": {"a": 5.93, "b": 8.38, "gamma": 90.0}}}, "values": {"surface_energy_J_per_m2": 1.59, "ionisation_energy_eV": 5.7, "electron_affinity_eV": 4.92, "gap_at_face_eV": 0.61, "filled_surface_states_above_valence_top_eV": 0.18, "tensile_surface_stress_averaged_over_directions_N_per_m": -0.1, "outer_atoms_move_out_from_slab_middle_A": {"O": -0.19}, "moment_within_spheres_of_topmost_atoms_μB": {"Yb": 0.83}, "their_moment_within_spheres_in_the_crystal_μB": {"Yb": 0.94}}, "ground_state": {"method": "r²SCAN", "program": "dft", "energy_above_hull_meV_per_atom": 0, "magnetic_order": "ferromagnetic", "kind_of_order_is_decided_in_this_method": false}, "notes_on_the_results": {"notes": ["HSE06 finds no gap in the crystal.", "The values leave out spin–orbit coupling, which takes the crystal's gap from 0.78 to 0.63 eV, and can move both band edges.", "The remaining notes are on the crystal's structure and ground state.", "The magnetic order is undecided, since the lowest states are too close to rank with confidence."]}, "run_times": {"this_property": ["The learned potential PET-OMat, first guess at the structure, which DFT may not use (10 atoms): 9 s on 4 vCPUs (AMD EPYC).", "The learned potential PET-OMat, screening and relaxations of candidate slabs, 3 runs (at most 96 atoms): from 91 s (1 face) to 2.5 min (7 faces) on 16 vCPUs (AMD EPYC), summing to 5.6 min.", "r²SCAN single point, 9 runs (spin-polarised): from 84 s (40 atoms, 20 k-points, cell with vacuum) to 12 min (100 atoms, 60 k-points, cell with vacuum) on 16 vCPUs (AMD EPYC), summing to 37 min.", "r²SCAN single point, 2 runs (10 atoms, spin-polarised): 63 s (225 k-points) and 63 s (240 k-points) on 4 vCPUs (AMD EPYC).", "r²SCAN relaxation in a fixed cell, 8 runs (spin-polarised, cell with vacuum): from 59 s (30 atoms, 16 k-points, 5 steps) to 6.2 min (100 atoms, 28 k-points, 4 steps) on 16 vCPUs (AMD EPYC), summing to 23 min.", "r²SCAN single point with band energies, 3 runs (spin-polarised, cell with vacuum): from 3.6 min (60 atoms, 20 k-points, bands at 22 k-points) to 13 min (100 atoms, 60 k-points, bands at 18 k-points) on 16 vCPUs (AMD EPYC), summing to 26 min.", "r²SCAN single point with band energies, 2 runs (10 atoms, bands at 1 k-point, spin-polarised): 13 s (4×4×4 k-mesh) and 16 s (5×5×5 k-mesh) on 4 vCPUs (AMD EPYC).", "HSE06 single point (10 atoms, 4×4×4 k-mesh, spin-polarised): 86 s on 16 vCPUs (AMD EPYC).", "Together these used 25 vCPU-hours.", "These runs were for 3 cuts of its faces together."]}}